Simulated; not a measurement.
{"material": "Ag(111) on LaInO₃(010) (orthorhombic perovskite structure)", "family": "metal films on oxides and halides", "design": {"metal": "Ag(111)", "substrate": "LaInO3(010)"}, "interface": "Ag(111) on LaInO₃(010) (orthorhombic perovskite structure)", "metal_structure": "fcc", "model": "A clean film on a clean face, at 0 K. It is strained to a common cell with at least six of its atoms to a layer, and never to a smaller one or a multiple of that, even where the two lattices match, so it usually meets the face at many different sites. The work of adhesion is the work to part them, or twice the metal's surface energy if that is less. The contact angle follows from it by the Young–Dupré equation.", "method": "r²SCAN+rVV10 with PAW at 450 eV, in the DFT code. The learned potential PET-MAD searched for the face's reconstruction and the film's placing, and DFT relaxed the lowest that it found, with the ceramic's lower half held and the film's outer layers rigid. There is no dipole correction. The ceramic's surface energy is that of the lowest reconstruction that PET-MAD found in short searches of the face's smallest cell and of larger ones, by r²SCAN+rVV10, with its own PAW datasets and a smooth cutoff centred on 540 eV. It was relaxed on the slab's top, and the underside's share was taken off, so that the value is for a slab with it on both faces. A longer search might lower it. Each material's crystal, the ceramic's surface energy, the metal's and an insulator's band edges were calculated once beforehand, and aren't among this design's timed runs. The crystals and edges are from the DFT code, and a surface energy whose method isn't given above is from the DFT code.", "check_against_measurements": {"summary": "The work of adhesion was compared with published wetting, mostly read at second hand (Harding 1970, Ogino 1973, Li 1992, Gladkikh 2015, and others). Nearly all is of liquid drops, whose works were divided by 0.78, the median ratio of the liquids' measured tensions to the calculated surface energies. On 46 pairs, changes were 0.73 J/m² off, against 0.84 for predicting none, but changes of substrate alone were no better than predicting none, and Fe, Co and Ni on silica came out about 1 J/m² too low. So the least change is supported only for a change of metal. A single contact angle, fitted to all pairs, does better, at 0.60. Pairs that reacted in the laboratory were left out, though some are allowed here, such as Ti on MgO. The angle was not scored, and the height and the barrier are unchecked. Three pairs that were found later, on Y₂O₃ and BaTiO₃, were missed by 0.4 to 0.6 J/m², and leave those figures nearly as they are. Only 16 of the listed crystals were compared, so the rest are unchecked, as are films of Sb, Bi and compounds.", "properties": {"work of adhesion": {"bar": "missed, with an error in a change of 0.73 J/m² where at most 0.45 was allowed, and 73% of signs right where 80% were needed", "least_change_taken_as_resolved": "0.8 J/m²"}}, "failed": {"a work of adhesion's change between two substrates": "an error in a change of 0.68 J/m², against a bar of 0.45 and 0.60 for predicting no change"}}, "warnings": ["This face is polar, so half of its outermost plane was moved to the slab's other side. A real one may be compensated otherwise."], "caution": "Some of these results are doubtful; see the notes after them.", "work_of_adhesion_J_per_m2": null, "work_to_part_J_per_m2": null, "work_to_part_before_sides_relax_J_per_m2": null, "work_to_part_by_PET_MAD_J_per_m2": null, "given_back_as_sides_relax_J_per_m2": null, "contact_angle_degrees": null, "metal_surface_energy_J_per_m2": 1.24, "ceramic_surface_energy_mean_of_both_faces_J_per_m2": 1.62, "first_layer_above_highest_ceramic_atom_angstrom": 1.94, "first_layer_to_nearest_ceramic_atom": {"Ag–In": {"least_angstrom": 2.6, "mean_angstrom": 3.07, "film_atoms": 14, "film_atoms_near_the_least": 6, "near_means_within_angstrom": 0.35}, "Ag–O": {"least_angstrom": 2.21, "mean_angstrom": 2.88, "film_atoms": 14, "film_atoms_near_the_least": 6, "near_means_within_angstrom": 0.35}, "Ag–La": {"least_angstrom": 3.7, "mean_angstrom": 4.15, "film_atoms": 14, "film_atoms_near_the_least": 5, "near_means_within_angstrom": 0.35}}, "in_the_top_angstrom_of_a_cell_of_the_bare_face": "1 In and 2 O, for the reconstruction under the film", "area_angstrom2": 101.8, "film_principal_strains": [0.0495, -0.0367], "angle_as_laid_between_film_shortest_in_plane_bond_and_face_shortest_repeat_degrees": 0.0, "k_mesh": [5, 2, 1], "electron_barrier_with_HSE06_edges_eV": 2.56, "ceramic_HSE06_gap_on_its_mesh_eV": 4.39, "barrier_range_over_the_middle_atoms_eV": 0.44, "barrier_definition": "The bulk's HSE06 conduction edge, lined up on the electrostatic potential at the slab's middle atoms, less the slab's r²SCAN+rVV10 Fermi level. The range is the span of those atoms' line-ups. That span is between single sites of a thin, relaxed slab, and isn't the mean's error. In 173 test designs the innermost atoms alone moved the mean by at most about 0.25 eV.", "bulk_HSE06_and_r2SCAN_edges_seconds_on_16_CPUs": 162, "crystals": ["LaInO₃ is indexed in Pnma, with a = 5.934 Å, b = 8.219 Å, c = 5.718 Å, as DFT relaxed it. It started from the Crystallography Open Database's entry 2013696, which PET-MAD relaxed first."], "structure_relaxed_by_PET_MAD": {"cell_angstrom": [[5.718, 0.0, 0.0], [0.0, 17.803, 0.0], [0.0, 0.0, 28.412]], "elements": ["In", "In", "In", "O", "O", "O", "O", "O", "O", "La", "La", "La", "La", "La", "La", "O", "O", "O", "O", "O", "O", "O", "O", "O", "O", "O", "O", "In", "In", "In", "In", "In", "In", "O", "O", "O", "O", "O", "O", "La", "La", "La", "La", "La", "La", "O", "O", "O", "O", "O", "O", "O", "O", "O", "O", "O", "O", "In", "In", "In", "Ag", "Ag", "Ag", "Ag", "Ag", "Ag", "Ag", "Ag", "Ag", "Ag", "Ag", "Ag", "Ag", "Ag", "Ag", "Ag", "Ag", "Ag", "Ag", "Ag", "Ag", "Ag", "Ag", "Ag", "Ag", "Ag", "Ag", "Ag", "Ag", "Ag", "Ag", "Ag", "Ag", "Ag", "Ag", "Ag", "Ag", "Ag", "Ag", "Ag", "Ag", "Ag", "Ag", "Ag", "Ag", "Ag", "Ag", "Ag", "Ag", "Ag", "Ag", "Ag", "Ag", "Ag", "Ag", "Ag"], "positions_angstrom": [[3.535, 3.73, 5.789], [3.535, 9.665, 5.789], [3.535, 15.599, 5.789], [3.12, 2.696, 7.614], [3.12, 8.63, 7.614], [3.12, 14.564, 7.614], [2.039, 4.928, 6.156], [2.039, 10.862, 6.156], [2.039, 16.796, 6.156], [2.913, 0.349, 7.884], [2.913, 6.284, 7.884], [2.913, 12.218, 7.884], [0.484, 3.444, 7.538], [0.484, 9.379, 7.538], [0.484, 15.313, 7.538], [5.253, 2.926, 5.5], [5.253, 8.86, 5.5], [5.253, 14.795, 5.5], [5.035, 5.474, 7.747], [5.035, 11.408, 7.747], [5.035, 17.343, 7.747], [1.74, 4.758, 9.297], [1.74, 10.692, 9.297], [1.74, 16.626, 9.297], [1.119, 1.79, 9.297], [1.119, 7.725, 9.297], [1.119, 13.659, 9.297], [2.826, 2.956, 9.888], [2.825, 8.894, 9.877], [2.826, 14.837, 9.88], [0.03, -0.011, 9.787], [0.022, 5.92, 9.784], [0.025, 11.859, 9.778], [3.976, 1.149, 10.28], [3.961, 7.071, 10.249], [3.968, 13.019, 10.253], [4.546, 4.179, 10.435], [4.544, 10.117, 10.392], [4.552, 16.053, 10.41], [3.067, 5.485, 11.952], [3.079, 11.428, 11.961], [3.107, 17.354, 11.98], [5.6, 2.625, 11.933], [5.601, 8.591, 11.874], [5.598, 14.48, 11.888], [2.097, 3.315, 11.871], [2.097, 9.252, 11.856], [2.087, 15.208, 11.855], [0.821, 0.294, 11.833], [0.79, 6.223, 11.841], [0.788, 12.13, 11.838], [4.726, 4.133, 13.568], [4.653, 10.077, 13.471], [4.677, 15.977, 13.462], [4.318, 1.087, 13.543], [4.202, 7.083, 13.419], [4.252, 12.974, 13.465], [5.952, 17.569, 13.759], [5.865, 5.856, 13.781], [5.893, 11.712, 13.788], [4.982, 15.59, 15.742], [7.863, 15.73, 15.692], [6.895, 18.348, 16.066], [5.508, 20.789, 15.6], [9.652, 18.329, 15.784], [8.37, 20.81, 15.631], [7.242, 23.309, 16.018], [5.964, 25.777, 15.84], [9.998, 23.312, 16.035], [8.718, 25.756, 15.146], [7.416, 28.312, 15.812], [6.449, 13.18, 15.982], [10.191, 28.139, 15.814], [9.217, 13.112, 15.601], [4.892, 14.011, 18.161], [7.82, 14.041, 18.182], [6.472, 16.503, 18.189], [5.31, 19.102, 18.216], [9.354, 16.567, 18.09], [8.233, 19.114, 18.271], [6.88, 21.553, 18.144], [5.743, 24.172, 18.289], [9.744, 21.596, 18.172], [8.606, 24.207, 18.266], [7.384, 26.699, 18.114], [6.046, 29.214, 18.212], [10.197, 26.691, 18.165], [8.935, 29.28, 18.105], [4.662, 12.346, 20.559], [7.521, 12.346, 20.559], [6.295, 14.889, 20.559], [5.07, 17.432, 20.559], [9.154, 14.889, 20.559], [7.929, 17.432, 20.559], [6.704, 19.976, 20.559], [5.478, 22.519, 20.559], [9.563, 19.976, 20.559], [8.337, 22.519, 20.559], [7.112, 25.062, 20.559], [5.887, 27.605, 20.559], [9.971, 25.062, 20.559], [8.746, 27.605, 20.559], [4.934, 15.737, 22.912], [7.793, 15.737, 22.912], [6.568, 18.28, 22.912], [5.342, 20.823, 22.912], [9.426, 18.28, 22.912], [8.201, 20.823, 22.912], [6.976, 23.367, 22.912], [5.751, 25.91, 22.912], [9.835, 23.367, 22.912], [8.61, 25.91, 22.912], [7.384, 28.453, 22.912], [6.159, 13.194, 22.912], [10.243, 28.453, 22.912], [9.018, 13.194, 22.912]]}, "structure_relaxed_by_DFT": {"cell_angstrom": [[5.718, 0.0, 0.0], [0.0, 17.803, 0.0], [0.0, 0.0, 28.412]], "elements": ["In", "In", "In", "O", "O", "O", "O", "O", "O", "La", "La", "La", "La", "La", "La", "O", "O", "O", "O", "O", "O", "O", "O", "O", "O", "O", "O", "In", "In", "In", "In", "In", "In", "O", "O", "O", "O", "O", "O", "La", "La", "La", "La", "La", "La", "O", "O", "O", "O", "O", "O", "O", "O", "O", "O", "O", "O", "In", "In", "In", "Ag", "Ag", "Ag", "Ag", "Ag", "Ag", "Ag", "Ag", "Ag", "Ag", "Ag", "Ag", "Ag", "Ag", "Ag", "Ag", "Ag", "Ag", "Ag", "Ag", "Ag", "Ag", "Ag", "Ag", "Ag", "Ag", "Ag", "Ag", "Ag", "Ag", "Ag", "Ag", "Ag", "Ag", "Ag", "Ag", "Ag", "Ag", "Ag", "Ag", "Ag", "Ag", "Ag", "Ag", "Ag", "Ag", "Ag", "Ag", "Ag", "Ag", "Ag", "Ag", "Ag", "Ag", "Ag", "Ag"], "positions_angstrom": [[3.535, 3.73, 5.789], [3.535, 9.665, 5.789], [3.535, 15.599, 5.789], [3.12, 2.696, 7.614], [3.12, 8.63, 7.614], [3.12, 14.564, 7.614], [2.039, 4.928, 6.156], [2.039, 10.862, 6.156], [2.039, 16.796, 6.156], [2.913, 0.349, 7.884], [2.913, 6.284, 7.884], [2.913, 12.218, 7.884], [0.484, 3.444, 7.538], [0.484, 9.379, 7.538], [0.484, 15.313, 7.538], [5.253, 2.926, 5.5], [5.253, 8.86, 5.5], [5.253, 14.795, 5.5], [5.035, 5.474, 7.747], [5.035, 11.408, 7.747], [5.035, 17.343, 7.747], [1.74, 4.758, 9.297], [1.74, 10.692, 9.297], [1.74, 16.626, 9.297], [1.119, 1.79, 9.297], [1.119, 7.725, 9.297], [1.119, 13.659, 9.297], [2.831, 2.955, 9.87], [2.829, 8.899, 9.861], [2.826, 14.84, 9.871], [0.031, -0.013, 9.771], [0.021, 5.92, 9.761], [0.024, 11.861, 9.759], [3.992, 1.166, 10.303], [3.976, 7.09, 10.26], [3.979, 13.034, 10.279], [4.545, 4.186, 10.428], [4.536, 10.13, 10.389], [4.544, 16.062, 10.413], [3.07, 5.487, 11.913], [3.078, 11.437, 11.945], [3.112, 17.363, 11.963], [5.618, 2.618, 11.896], [5.614, 8.595, 11.828], [5.608, 14.479, 11.857], [2.1, 3.326, 11.865], [2.102, 9.25, 11.861], [2.079, 15.214, 11.856], [0.827, 0.282, 11.818], [0.8, 6.223, 11.808], [0.788, 12.118, 11.822], [4.758, 4.112, 13.578], [4.644, 10.053, 13.47], [4.676, 15.96, 13.46], [4.346, 1.073, 13.545], [4.232, 7.065, 13.394], [4.269, 12.964, 13.477], [5.976, 17.536, 13.737], [5.902, 5.837, 13.738], [5.904, 11.68, 13.763], [4.911, 15.579, 15.7], [7.798, 15.767, 15.65], [6.908, 18.409, 16.003], [5.507, 20.858, 15.568], [9.655, 18.371, 15.726], [8.378, 20.869, 15.613], [7.236, 23.371, 15.977], [5.952, 25.816, 15.78], [9.955, 23.418, 15.942], [8.636, 25.845, 14.872], [7.388, 28.324, 15.774], [6.429, 13.196, 15.926], [10.144, 28.137, 15.776], [9.182, 13.121, 15.556], [4.865, 14.031, 18.085], [7.796, 14.077, 18.095], [6.442, 16.53, 18.096], [5.304, 19.14, 18.123], [9.326, 16.601, 18.027], [8.235, 19.155, 18.187], [6.885, 21.589, 18.068], [5.714, 24.197, 18.196], [9.753, 21.646, 18.071], [8.588, 24.233, 18.2], [7.337, 26.727, 18.066], [6.014, 29.235, 18.125], [10.158, 26.704, 18.102], [8.909, 29.3, 18.053], [4.664, 12.353, 20.448], [7.523, 12.353, 20.448], [6.298, 14.896, 20.448], [5.073, 17.44, 20.448], [9.157, 14.896, 20.448], [7.932, 17.44, 20.448], [6.706, 19.983, 20.448], [5.481, 22.526, 20.448], [9.565, 19.983, 20.448], [8.34, 22.526, 20.448], [7.115, 25.069, 20.448], [5.89, 27.613, 20.448], [9.974, 25.069, 20.448], [8.748, 27.613, 20.448], [4.937, 15.744, 22.801], [7.796, 15.744, 22.801], [6.57, 18.287, 22.801], [5.345, 20.831, 22.801], [9.429, 18.287, 22.801], [8.204, 20.831, 22.801], [6.979, 23.374, 22.801], [5.754, 25.917, 22.801], [9.838, 23.374, 22.801], [8.612, 25.917, 22.801], [7.387, 28.46, 22.801], [6.162, 13.201, 22.801], [10.246, 28.46, 22.801], [9.021, 13.201, 22.801]]}, "notes_on_the_results": {"warnings": ["The film wasn't laid on the reconstruction whose surface energy is given, but on a costlier one. On the lower one its height, its structure and any barrier could differ a good deal."], "why_null": "Values of work_of_adhesion_J_per_m2, work_to_part_J_per_m2, work_to_part_before_sides_relax_J_per_m2, work_to_part_by_PET_MAD_J_per_m2, given_back_as_sides_relax_J_per_m2 and contact_angle_degrees that aren't known to be sound are left out."}, "run_times": ["search of a film's placings with PET-MAD (116 atoms): 131 s on 16 vCPUs (AMD EPYC).", "r²SCAN+rVV10 relaxation of a slab, 5 runs (56 to 116 atoms): 122 to 772 s each on 16 vCPUs (AMD EPYC, Intel Xeon).", "r²SCAN+rVV10 levels of a slab (116 atoms): 145 s on 16 vCPUs (AMD EPYC)."]}